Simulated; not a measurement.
{"material": "Cu₃Au(111) on BaF₂(110) (fluorite structure)", "family": "metal films on oxides and halides", "design": {"metal": "Cu3Au(111)", "substrate": "BaF2(110)"}, "interface": "Cu₃Au(111) on BaF₂(110) (fluorite structure)", "metal_structure": "L1₂", "model": "A clean film on a clean face, at 0 K. It is strained to a common cell with at least six of its atoms to a layer, and never to a smaller one or a multiple of that, even where the two lattices match, so it usually meets the face at many different sites. The work of adhesion is the work to part them, or twice the metal's surface energy if that is less. The contact angle follows from it by the Young–Dupré equation.", "method": "r²SCAN+rVV10 with PAW at 450 eV, in the DFT code. The learned potential PET-MAD searched for the face's reconstruction and the film's placing, and DFT relaxed the lowest that it found, with the ceramic's lower half held and the film's outer layers rigid. There is no dipole correction. Each material's crystal and surface energy, and an insulator's band edges, were calculated once beforehand, and aren't among this design's timed runs.", "check_against_measurements": {"summary": "The work of adhesion was compared with published wetting, mostly read at second hand (Harding 1970, Ogino 1973, Li 1992, Gladkikh 2015, and others). Nearly all is of liquid drops, whose works were divided by 0.78, the median ratio of the liquids' measured tensions to the calculated surface energies. On 46 pairs, changes were 0.73 J/m² off, against 0.84 for predicting none, but changes of substrate alone were no better than predicting none, and Fe, Co and Ni on silica came out about 1 J/m² too low. So the least change is supported only for a change of metal. A single contact angle, fitted to all pairs, does better, at 0.60. Pairs that reacted in the laboratory were left out, though some are allowed here, such as Ti on MgO. The angle was not scored, and the height and the barrier are unchecked. Three pairs that were found later, on Y₂O₃ and BaTiO₃, were missed by 0.4 to 0.6 J/m², and leave those figures nearly as they are. Only 16 of the listed crystals were compared, so the rest are unchecked, as are films of Sb, Bi and compounds.", "properties": {"work of adhesion": {"bar": "missed, with an error in a change of 0.73 J/m² where at most 0.45 was allowed, and 73% of signs right where 80% were needed", "least_change_taken_as_resolved": "0.8 J/m²"}}, "failed": {"a work of adhesion's change between two substrates": "an error in a change of 0.68 J/m², against a bar of 0.45 and 0.60 for predicting no change"}}, "known_limit": "The work to part is the strained film's, while the metal's surface energy is the unstrained one. The contact angle, the cap on the work of adhesion and any interface energy therefore mix the two, and may be biased where the strain changes the film's area by over 5%, as it does in this cell. The size of that bias wasn't calculated.", "warnings": ["The film is perfectly ordered, and none of its elements is let gather at a face. Its contact angle is only formal."], "caution": "Some of these results are doubtful; see the notes after them.", "work_of_adhesion_J_per_m2": 0.45, "work_to_part_J_per_m2": 0.45, "work_to_part_before_sides_relax_J_per_m2": 0.82, "work_to_part_by_PET_MAD_J_per_m2": 0.27, "given_back_as_sides_relax_J_per_m2": {"film": 0.29, "ceramic": 0.08}, "contact_angle_degrees": 136, "metal_surface_energy_J_per_m2": 1.63, "ceramic_surface_energy_mean_of_both_faces_J_per_m2": 0.6, "first_layer_above_highest_ceramic_atom_angstrom": 2.61, "first_layer_to_nearest_ceramic_atom": {"Au–F": {"least_angstrom": 3.56, "mean_angstrom": 3.68, "film_atoms": 5, "film_atoms_near_the_least": 4, "near_means_within_angstrom": 0.35}, "Au–Ba": {"least_angstrom": 3.27, "mean_angstrom": 3.51, "film_atoms": 5, "film_atoms_near_the_least": 3, "near_means_within_angstrom": 0.35}, "Cu–F": {"least_angstrom": 2.09, "mean_angstrom": 3.07, "film_atoms": 15, "film_atoms_near_the_least": 6, "near_means_within_angstrom": 0.35}, "Cu–Ba": {"least_angstrom": 3.35, "mean_angstrom": 3.81, "film_atoms": 15, "film_atoms_near_the_least": 7, "near_means_within_angstrom": 0.35}}, "in_the_top_angstrom_of_a_cell_of_the_bare_face": "2 F and 1 Ba", "area_angstrom2": 107.4, "film_principal_strains": [-0.0427, -0.062], "angle_as_laid_between_film_shortest_in_plane_bond_and_face_shortest_repeat_degrees": 29.5, "k_mesh": [3, 2, 1], "electron_barrier_with_HSE06_edges_eV": 3.54, "ceramic_HSE06_gap_on_its_mesh_eV": 8.87, "barrier_range_over_the_middle_atoms_eV": 0.57, "barrier_definition": "The bulk's HSE06 conduction edge, lined up on the electrostatic potential at the slab's middle atoms, less the slab's r²SCAN+rVV10 Fermi level. The range is the span of those atoms' line-ups. That span is between single sites of a thin, relaxed slab, and isn't the mean's error. In 173 test designs the innermost atoms alone moved the mean by at most about 0.25 eV.", "bulk_HSE06_and_r2SCAN_edges_seconds_on_16_CPUs": 5, "crystals": ["Cu₃Au is indexed in Pm-3m, with a = 3.716 Å, as DFT relaxed it. It started from the Crystallography Open Database's entry 9013496, which PET-MAD relaxed first."], "structure_relaxed_by_PET_MAD": {"cell_angstrom": [[-8.714, 0.0, 0.0], [-4.357, -12.323, 0.0], [0.0, 0.0, 27.219]], "elements": ["F", "F", "F", "F", "Ba", "Ba", "Ba", "Ba", "F", "F", "F", "F", "F", "F", "F", "F", "Ba", "Ba", "Ba", "Ba", "F", "F", "F", "F", "F", "F", "F", "F", "Ba", "Ba", "Ba", "Ba", "F", "F", "F", "F", "F", "F", "F", "F", "Ba", "Ba", "Ba", "Ba", "F", "F", "F", "F", "Cu", "Cu", "Cu", "Cu", "Cu", "Cu", "Cu", "Cu", "Cu", "Cu", "Cu", "Cu", "Cu", "Cu", "Cu", "Au", "Au", "Au", "Au", "Au", "Cu", "Cu", "Cu", "Cu", "Cu", "Cu", "Cu", "Cu", "Cu", "Cu", "Cu", "Cu", "Cu", "Cu", "Cu", "Au", "Au", "Au", "Au", "Au", "Cu", "Cu", "Cu", "Cu", "Cu", "Cu", "Cu", "Cu", "Cu", "Cu", "Cu", "Cu", "Cu", "Cu", "Cu", "Au", "Au", "Au", "Au", "Au", "Cu", "Cu", "Cu", "Cu", "Cu", "Cu", "Cu", "Cu", "Cu", "Cu", "Cu", "Cu", "Cu", "Cu", "Cu", "Au", "Au", "Au", "Au", "Au"], "positions_angstrom": [[-6.535, -4.736, 5.513], [-2.178, -4.736, 5.513], [-6.535, -10.898, 5.513], [-10.891, -10.898, 5.513], [-8.714, -6.161, 5.547], [-4.357, -6.161, 5.547], [-4.357, 0.0, 5.547], [-0.001, 0.0, 5.547], [-6.533, -1.429, 5.5], [-2.176, -1.429, 5.5], [-6.533, -7.591, 5.5], [-10.89, -7.591, 5.5], [-8.714, -1.54, 7.596], [-4.357, -1.54, 7.596], [-8.714, -7.702, 7.596], [-4.357, -7.702, 7.596], [-6.535, -3.081, 7.596], [-2.178, -3.081, 7.596], [-6.535, -9.242, 7.596], [-10.892, -9.242, 7.596], [-8.714, -4.621, 7.596], [-4.357, -4.621, 7.596], [-8.714, -10.783, 7.596], [-4.357, -10.783, 7.596], [-6.524, -4.662, 9.788], [-2.192, -4.641, 9.831], [-6.479, -10.794, 9.823], [-10.952, -10.769, 9.842], [-8.713, -6.175, 9.847], [-4.357, -6.216, 9.839], [-4.358, 0.051, 9.838], [0.002, 0.006, 9.847], [-6.521, -1.502, 9.793], [-2.189, -1.523, 9.836], [-6.592, -7.721, 9.843], [-10.834, -7.698, 9.827], [-8.692, -1.656, 12.069], [-4.382, -1.59, 12.161], [-8.701, -7.593, 12.237], [-4.361, -7.911, 11.771], [-6.503, -3.083, 11.797], [-2.208, -3.086, 11.878], [-6.524, -9.283, 11.957], [-10.885, -9.212, 11.957], [-8.69, -4.519, 12.047], [-4.38, -4.58, 12.148], [-8.717, -10.581, 11.77], [-4.344, -10.909, 12.238], [-13.032, -11.582, 14.202], [-17.33, -9.296, 15.142], [-17.348, -19.1, 15.08], [-12.999, -16.707, 14.184], [-17.483, -14.121, 14.333], [-13.013, -14.134, 14.207], [-17.355, -11.727, 15.077], [-12.974, -9.209, 15.136], [-21.746, -19.253, 14.191], [-17.475, -16.705, 14.332], [-19.649, -12.952, 15.187], [-15.142, -10.523, 15.244], [-10.782, -7.982, 15.247], [-19.636, -17.877, 15.183], [-15.245, -15.419, 15.194], [-15.219, -12.962, 14.713], [-10.838, -10.497, 15.078], [-15.194, -8.007, 15.084], [-15.212, -17.87, 14.698], [-19.662, -15.416, 15.074], [-15.6, -11.778, 17.335], [-11.255, -9.248, 17.39], [-19.926, -19.078, 17.422], [-15.474, -16.672, 17.409], [-11.226, -14.203, 17.443], [-15.474, -14.152, 17.406], [-11.215, -11.744, 17.42], [-15.614, -9.252, 17.39], [-15.6, -19.045, 17.334], [-19.938, -16.619, 17.446], [-13.189, -12.927, 16.333], [-17.794, -10.494, 17.319], [-13.436, -8.004, 17.315], [-13.175, -17.896, 16.312], [-17.425, -15.412, 16.409], [-17.753, -13.063, 17.272], [-13.428, -10.582, 17.317], [-9.071, -7.912, 17.317], [-17.752, -17.759, 17.273], [-13.366, -15.414, 17.06], [-14.194, -14.182, 19.574], [-18.551, -11.718, 19.574], [-14.194, -9.253, 19.574], [-14.194, -19.111, 19.574], [-18.551, -16.647, 19.574], [-14.194, -11.717, 19.574], [-9.837, -9.253, 19.574], [-18.551, -19.111, 19.574], [-14.194, -16.647, 19.574], [-18.551, -14.182, 19.574], [-16.372, -12.95, 19.574], [-12.015, -10.485, 19.574], [-16.372, -8.02, 19.574], [-16.372, -17.879, 19.574], [-12.015, -15.414, 19.574], [-12.015, -12.95, 19.574], [-16.372, -10.485, 19.574], [-12.015, -8.02, 19.574], [-20.729, -17.879, 19.574], [-16.372, -15.414, 19.574], [-12.742, -11.717, 21.719], [-17.098, -9.253, 21.719], [-17.098, -19.111, 21.719], [-12.742, -16.647, 21.719], [-17.098, -14.182, 21.719], [-12.742, -14.182, 21.719], [-17.098, -11.717, 21.719], [-12.742, -9.253, 21.719], [-21.455, -19.111, 21.719], [-17.098, -16.647, 21.719], [-19.277, -12.95, 21.719], [-14.92, -10.485, 21.719], [-10.563, -8.02, 21.719], [-19.277, -17.879, 21.719], [-14.92, -15.414, 21.719], [-14.92, -12.95, 21.719], [-10.563, -10.485, 21.719], [-14.92, -8.02, 21.719], [-14.92, -17.879, 21.719], [-19.277, -15.414, 21.719]]}, "structure_relaxed_by_DFT": {"cell_angstrom": [[-8.714, 0.0, 0.0], [-4.357, -12.323, 0.0], [0.0, 0.0, 27.219]], "elements": ["F", "F", "F", "F", "Ba", "Ba", "Ba", "Ba", "F", "F", "F", "F", "F", "F", "F", "F", "Ba", "Ba", "Ba", "Ba", "F", "F", "F", "F", "F", "F", "F", "F", "Ba", "Ba", "Ba", "Ba", "F", "F", "F", "F", "F", "F", "F", "F", "Ba", "Ba", "Ba", "Ba", "F", "F", "F", "F", "Cu", "Cu", "Cu", "Cu", "Cu", "Cu", "Cu", "Cu", "Cu", "Cu", "Cu", "Cu", "Cu", "Cu", "Cu", "Au", "Au", "Au", "Au", "Au", "Cu", "Cu", "Cu", "Cu", "Cu", "Cu", "Cu", "Cu", "Cu", "Cu", "Cu", "Cu", "Cu", "Cu", "Cu", "Au", "Au", "Au", "Au", "Au", "Cu", "Cu", "Cu", "Cu", "Cu", "Cu", "Cu", "Cu", "Cu", "Cu", "Cu", "Cu", "Cu", "Cu", "Cu", "Au", "Au", "Au", "Au", "Au", "Cu", "Cu", "Cu", "Cu", "Cu", "Cu", "Cu", "Cu", "Cu", "Cu", "Cu", "Cu", "Cu", "Cu", "Cu", "Au", "Au", "Au", "Au", "Au"], "positions_angstrom": [[-6.535, -4.736, 5.513], [-2.178, -4.736, 5.513], [-6.535, -10.898, 5.513], [-10.891, -10.898, 5.513], [-8.714, -6.161, 5.547], [-4.357, -6.161, 5.547], [-4.357, 0.0, 5.547], [-0.001, 0.0, 5.547], [-6.533, -1.429, 5.5], [-2.176, -1.429, 5.5], [-6.533, -7.591, 5.5], [-10.89, -7.591, 5.5], [-8.714, -1.54, 7.596], [-4.357, -1.54, 7.596], [-8.714, -7.702, 7.596], [-4.357, -7.702, 7.596], [-6.535, -3.081, 7.596], [-2.178, -3.081, 7.596], [-6.535, -9.242, 7.596], [-10.892, -9.242, 7.596], [-8.714, -4.621, 7.596], [-4.357, -4.621, 7.596], [-8.714, -10.783, 7.596], [-4.357, -10.783, 7.596], [-6.517, -4.662, 9.775], [-2.187, -4.636, 9.82], [-6.469, -10.795, 9.81], [-10.953, -10.775, 9.826], [-8.71, -6.168, 9.859], [-4.35, -6.208, 9.84], [-4.351, 0.044, 9.84], [0.005, 0.003, 9.859], [-6.516, -1.502, 9.777], [-2.187, -1.527, 9.822], [-6.596, -7.712, 9.827], [-10.825, -7.693, 9.813], [-8.679, -1.656, 12.039], [-4.365, -1.592, 12.132], [-8.698, -7.587, 12.217], [-4.354, -7.935, 11.704], [-6.487, -3.083, 11.788], [-2.198, -3.083, 11.876], [-6.521, -9.271, 11.942], [-10.88, -9.221, 11.944], [-8.679, -4.512, 12.035], [-4.365, -4.577, 12.127], [-8.71, -10.554, 11.704], [-4.341, -10.904, 12.214], [-13.011, -11.594, 14.198], [-17.315, -9.288, 15.127], [-17.334, -19.108, 15.06], [-13.001, -16.683, 14.213], [-17.458, -14.117, 14.361], [-13.001, -14.136, 14.216], [-17.334, -11.712, 15.058], [-12.959, -9.21, 15.125], [-21.726, -19.227, 14.193], [-17.457, -16.702, 14.359], [-19.644, -12.946, 15.162], [-15.123, -10.518, 15.23], [-10.766, -7.979, 15.233], [-19.641, -17.874, 15.164], [-15.2, -15.411, 15.223], [-15.195, -12.96, 14.728], [-10.822, -10.494, 15.081], [-15.18, -8.003, 15.082], [-15.194, -17.861, 14.725], [-19.644, -15.41, 15.056], [-15.596, -11.773, 17.317], [-11.255, -9.248, 17.367], [-19.929, -19.078, 17.398], [-15.495, -16.68, 17.38], [-11.205, -14.207, 17.411], [-15.494, -14.144, 17.38], [-11.216, -11.744, 17.398], [-15.612, -9.253, 17.368], [-15.595, -19.05, 17.32], [-19.918, -16.616, 17.412], [-13.183, -12.951, 16.36], [-17.795, -10.489, 17.307], [-13.438, -8.012, 17.307], [-13.178, -17.872, 16.352], [-17.442, -15.413, 16.448], [-17.755, -13.045, 17.255], [-13.426, -10.584, 17.306], [-9.068, -7.916, 17.308], [-17.754, -17.78, 17.258], [-13.372, -15.412, 17.21], [-14.206, -14.185, 19.541], [-18.563, -11.721, 19.541], [-14.206, -9.256, 19.541], [-14.206, -19.115, 19.541], [-18.563, -16.65, 19.541], [-14.206, -11.721, 19.541], [-9.849, -9.256, 19.541], [-18.563, -19.114, 19.541], [-14.206, -16.65, 19.541], [-18.563, -14.185, 19.541], [-16.384, -12.953, 19.541], [-12.028, -10.488, 19.541], [-16.384, -8.024, 19.541], [-16.384, -17.882, 19.541], [-12.028, -15.418, 19.541], [-12.028, -12.953, 19.541], [-16.384, -10.488, 19.541], [-12.028, -8.024, 19.541], [-20.741, -17.882, 19.541], [-16.384, -15.418, 19.541], [-12.754, -11.721, 21.686], [-17.111, -9.256, 21.686], [-17.111, -19.114, 21.686], [-12.754, -16.65, 21.686], [-17.111, -14.185, 21.686], [-12.754, -14.185, 21.686], [-17.111, -11.721, 21.686], [-12.754, -9.256, 21.686], [-21.467, -19.114, 21.686], [-17.111, -16.65, 21.686], [-19.289, -12.953, 21.686], [-14.932, -10.488, 21.686], [-10.575, -8.024, 21.686], [-19.289, -17.882, 21.686], [-14.932, -15.418, 21.686], [-14.932, -12.953, 21.686], [-10.575, -10.488, 21.686], [-14.932, -8.024, 21.686], [-14.932, -17.882, 21.686], [-19.289, -15.418, 21.686]]}, "notes_on_the_results": {"warnings": ["The ceramic's top, from which the height is taken, is at its highest F, and 0.31 Å above the bare face's. Of the atoms in its outer 1 Å, 6 of 8 F have risen by 0.13 to 0.31 Å, 2 of 4 Ba have risen by 0.10 Å and 2 of 8 F have sunk by 0.20 Å. The rest have kept their heights within 0.1 Å."]}, "run_times": ["search of a film's placings with PET-MAD (128 atoms): 156 s on 16 vCPUs (AMD EPYC).", "r²SCAN+rVV10 relaxation of a slab, 5 runs (48 to 128 atoms): 73 to 1,589 s each on 16 vCPUs (AMD EPYC, Intel Xeon).", "r²SCAN+rVV10 levels of a slab (128 atoms): 113 s on 16 vCPUs (AMD EPYC)."]}